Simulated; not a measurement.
{"material": "amorphous SiO₂/largely crystalline HfO₂ with an oxide layer of 75% Ca and 25% Na", "family": "dipole layers between amorphous silica and largely crystalline hafnia", "design": {"dopant": "Ca", "codopant": "Na", "share": 25}, "added_cations_1e14_per_cm2": {"Ca": 5.44, "Na": 1.81}, "method": "Learned potentials made this structure. NEP89 quenched the two films, and PET-MAD relaxed them, and then, with every mass set to 25 u, melted the middle of the stack at 5000 K, held it at 3200 K for 4.5 ps, cooled it to 1400 K in 9 ps and then to 100 K, and relaxed it. r²SCAN at 500 eV (PAW, Γ point, dipole correction) then relaxed it for up to 12 steps, towards 0.12 eV/Å. Atoms tagged 0 stayed where the potentials put them, and those tagged 2 moved as one body. The undoped stacks' and crystalline oxides' values were calculated beforehand in the DFT code, with the same PAW files. A threshold shift is the vacuum step of a blank, which is the same stack with a layer of HfO₂, less this stack's.", "check_against_measurements": "This method missed its check: for six elements, differences between mean shifts were 0.32 V off, where 0.25 was allowed and predicting no change gives 0.44. That supports a large change's direction, and not its size. The other quantities are unchecked. No measured shift was compared for Ca. No measured shift was compared for Na.", "limits": "There is no silicon channel, gate metal or fixed charge, and the layer was put at the interface by hand. The potentials have no explicit long-range electrostatics. PET-MAD's energies favour large dipoles more than r²SCAN's do, so it probably exaggerates differences between layers. The slab's free faces can set its gap. The melt's height is fixed by an assumed volume for each oxide, which the added thickness mostly repeats.", "note": "This is one small glass. Its step scatters from glass to glass by 0.6 to 1.2 V, depending on the layer, so only the mean of many is a prediction. A state's shares are as the DFT code divides it among the atoms, and another division would give other shares.", "zero_of_the_shifts": "The blank only adds HfO₂ to HfO₂, which should shift nothing, yet its vacuum step lies 0.26 ± 0.05 V from that of the stack with no layer, for an unknown cause. So the zero of these shifts is unsure by about that much, and those from the blank were mostly more negative than the measured ones.", "threshold_shift_of_all_cells_V": {"mean": -1.138, "standard_error": 0.086, "cells": 128, "mean_from_the_stack_with_no_layer": -0.874}, "r2SCAN": {"vacuum_step_hafnia_less_silica_eV": -0.12, "slab_gap_eV": 3.985, "highest_filled_state_shares": {"O": 0.92, "Si": 0.0, "Hf": 0.04, "Ca": 0.04, "Na": 0.0}, "lowest_empty_state_shares": {"O": 0.63, "Si": 0.28, "Hf": 0.01, "Ca": 0.04, "Na": 0.04}, "threshold_shift_V": -1.52, "largest_force_left_eV_per_angstrom": 0.95, "dopants": {"Ca": {"effective_coordination_number": 4.86, "oxygen_bond_angstrom": 2.339, "share_of_its_oxygens_on_Si": 0.38, "share_of_its_oxygens_on_Hf": 0.67}, "Na": {"effective_coordination_number": 3.66, "oxygen_bond_angstrom": 2.296, "share_of_its_oxygens_on_Si": 0.75, "share_of_its_oxygens_on_Hf": 0.25}}, "Si_O_Si_bridges": 43, "oxygens_on_one_Si": 9, "O_O_bonds": 0}, "HSE06_on_that_structure": {"vacuum_step_hafnia_less_silica_eV": -0.207, "slab_gap_eV": 5.02}, "structure_from_the_learned_potentials": {"cell_angstrom": [10.5, 10.5, 28.0], "elements": "O O Si O Si O Si O O O O Si O Si O O Si O O O O O O Si O O O O Si O O O Si Si Si O O Si O O Si O Si O O Si Si O O Si O Si Si O Si Si O O O O O O O O O O O Si O O Si Si O O Hf Hf O O O Hf Hf O O O O Hf Hf O Hf O Hf Hf O O O O O O O Hf Hf O O O O O O O O O Hf Hf O O O Hf Hf O O Hf O Hf O O O O Hf O Hf Hf O Hf Hf O O O O O Hf O Hf O O O O O Ca O Ca Na O O Ca Ca Ca O O Na Ca", "tags": "000011001110110101010000001100001000010110110011101011110100011001001010111221221112122122212111212211112111122112121222212221112221122212121221111111111111111", "positions_angstrom": [[2.664, 7.051, 7.292], [5.564, 3.476, 7.764], [6.219, 0.589, 6.794], [2.446, 10.055, 8.704], [5.152, 5.952, 13.384], [7.898, 2.827, 10.16], [6.163, 3.412, 6.263], [1.375, 8.033, 5.26], [6.438, 10.1, 12.772], [6.722, 6.464, 9.832], [10.292, 8.095, 11.787], [8.824, 4.387, 7.081], [5.303, 6.84, 12.03], [3.916, 3.512, 11.815], [7.292, 1.156, 7.906], [0.38, 5.571, 11.076], [5.41, 6.345, 5.77], [4.123, 7.055, 9.658], [6.736, 7.254, 5.46], [0.204, 10.055, 10.03], [0.376, 8.959, 7.511], [8.032, 5.595, 7.761], [9.531, 3.603, 8.322], [0.558, 3.048, 8.344], [3.46, 4.846, 8.342], [6.916, 9.828, 6.059], [4.172, 6.771, 14.362], [4.56, 3.4, 10.264], [0.179, 8.973, 5.913], [4.008, 6.889, 5.076], [3.392, 2.081, 8.364], [5.607, 4.732, 5.446], [1.045, 4.071, 11.259], [7.649, 8.38, 6.251], [3.836, 6.4, 8.219], [9.908, 4.815, 5.941], [5.872, 1.86, 5.797], [9.913, 9.699, 11.424], [5.21, 6.528, 7.368], [1.272, 7.745, 9.658], [7.943, 5.551, 15.022], [7.77, 8.082, 7.862], [5.49, 7.275, 10.509], [9.269, 6.967, 9.65], [9.162, 8.438, 5.614], [3.307, 0.58, 7.742], [7.925, 6.792, 8.808], [10.283, 0.01, 12.737], [0.299, 3.406, 12.503], [0.934, 4.253, 5.835], [2.654, 9.616, 14.131], [4.21, 3.451, 8.628], [7.196, 1.687, 9.437], [8.347, 9.751, 10.969], [1.083, 9.215, 8.946], [6.757, 9.958, 11.237], [0.987, 2.714, 5.214], [2.583, 4.426, 11.608], [1.383, 4.032, 7.365], [1.86, 5.415, 5.202], [4.829, 0.07, 7.49], [1.031, 3.17, 9.88], [6.275, 0.747, 10.325], [2.594, 0.757, 6.286], [7.766, 3.491, 6.282], [6.594, 5.962, 14.137], [0.278, 0.039, 5.406], [2.464, 6.873, 5.672], [5.882, 8.822, 10.485], [0.528, 1.597, 7.595], [0.093, 7.057, 10.547], [1.073, 1.298, 6.065], [4.703, 1.446, 17.158], [10.135, 8.589, 17.288], [8.798, 5.126, 18.752], [2.412, 8.645, 22.504], [0.941, 8.648, 21.11], [4.872, 5.315, 17.267], [8.912, 8.656, 20.903], [2.413, 1.643, 22.503], [8.673, 8.633, 18.725], [7.467, 10.337, 18.885], [9.998, 10.375, 19.203], [1.266, 10.396, 22.924], [9.877, 1.728, 17.411], [2.412, 5.141, 22.501], [10.329, 3.394, 21.388], [2.314, 6.976, 18.86], [7.666, 5.146, 22.488], [3.71, 6.894, 22.873], [5.075, 6.895, 21.398], [3.57, 1.472, 18.781], [3.709, 10.394, 22.878], [7.596, 3.445, 18.703], [10.086, 5.25, 17.139], [2.086, 4.81, 17.616], [8.912, 1.645, 20.906], [0.606, 3.119, 15.384], [0.944, 5.144, 21.105], [5.073, 10.395, 21.4], [3.614, 5.251, 18.789], [2.193, 8.95, 17.044], [4.845, 10.29, 19.14], [4.866, 6.909, 19.326], [3.658, 8.649, 20.918], [4.429, 3.366, 19.2], [10.081, 6.869, 19.234], [1.96, 1.85, 17.65], [4.615, 8.26, 17.237], [6.188, 8.646, 21.104], [5.076, 3.394, 21.397], [0.705, 3.395, 17.341], [10.178, 3.552, 19.249], [6.19, 1.643, 21.111], [7.423, 5.532, 16.608], [10.331, 6.896, 21.386], [3.386, 8.692, 18.82], [8.963, 6.898, 22.856], [6.52, 10.393, 22.922], [7.665, 8.647, 22.489], [8.916, 5.147, 20.903], [0.873, 6.893, 17.425], [1.265, 3.395, 22.924], [8.961, 10.398, 22.866], [3.662, 1.642, 20.917], [2.265, 10.356, 19.089], [0.766, 10.492, 17.506], [1.514, 7.018, 15.486], [7.667, 1.644, 22.493], [10.327, 10.398, 21.39], [3.71, 3.391, 22.873], [3.406, 8.356, 15.41], [8.471, 1.583, 18.778], [6.19, 5.146, 21.103], [6.521, 3.399, 22.919], [1.268, 6.893, 22.919], [7.568, 6.807, 19.004], [8.96, 3.397, 22.859], [6.122, 6.885, 17.617], [3.662, 5.141, 20.917], [6.002, 10.332, 17.202], [0.944, 1.646, 21.108], [6.522, 6.897, 22.917], [7.325, 1.337, 16.786], [7.25, 8.555, 17.082], [5.175, 9.73, 15.386], [0.258, 5.072, 14.401], [8.444, 4.065, 14.583], [1.333, 1.448, 13.722], [6.929, 8.482, 14.406], [9.058, 6.673, 14.657], [0.322, 0.212, 15.537], [5.99, 3.343, 17.125], [0.236, 8.741, 14.466], [9.088, 1.856, 15.334], [4.848, 4.424, 12.855], [3.552, 2.13, 12.56], [8.434, 3.71, 12.123], [4.539, 0.353, 13.586]]}, "structure_after_r2SCAN": {"cell_angstrom": [10.5, 10.5, 28.0], "elements": "O O Si O Si O Si O O O O Si O Si O O Si O O O O O O Si O O O O Si O O O Si Si Si O O Si O O Si O Si O O Si Si O O Si O Si Si O Si Si O O O O O O O O O O O Si O O Si Si O O Hf Hf O O O Hf Hf O O O O Hf Hf O Hf O Hf Hf O O O O O O O Hf Hf O O O O O O O O O Hf Hf O O O Hf Hf O O Hf O Hf O O O O Hf O Hf Hf O Hf Hf O O O O O Hf O Hf O O O O O Ca O Ca Na O O Ca Ca Ca O O Na Ca", "tags": "000011001110110101010000001100001000010110110011101011110100011001001010111221221112122122212111212211112111122112121222212221112221122212121221111111111111111", "positions_angstrom": [[2.664, 7.051, 7.292], [5.564, 3.476, 7.764], [6.219, 0.589, 6.794], [2.446, 10.055, 8.704], [4.918, 5.445, 13.254], [7.642, 2.879, 10.061], [6.163, 3.412, 6.263], [1.375, 8.033, 5.26], [6.808, 10.264, 12.833], [6.815, 6.619, 9.873], [10.27, 8.046, 11.733], [8.824, 4.387, 7.081], [5.372, 6.307, 11.951], [3.883, 3.117, 11.728], [7.292, 1.156, 7.906], [0.65, 5.581, 10.953], [5.41, 6.345, 5.77], [4.191, 7.056, 9.656], [6.736, 7.254, 5.46], [0.14, 10.019, 9.972], [0.376, 8.959, 7.511], [8.032, 5.595, 7.761], [9.531, 3.603, 8.322], [0.558, 3.048, 8.344], [3.46, 4.846, 8.342], [6.916, 9.828, 6.059], [3.678, 6.185, 13.902], [4.588, 3.283, 10.217], [0.179, 8.973, 5.913], [4.008, 6.889, 5.076], [3.392, 2.081, 8.364], [5.607, 4.732, 5.446], [1.063, 4.001, 11.192], [7.649, 8.38, 6.251], [3.836, 6.4, 8.219], [9.908, 4.815, 5.941], [5.872, 1.86, 5.797], [9.788, 9.603, 11.3], [5.21, 6.528, 7.368], [1.356, 7.783, 9.653], [7.586, 4.844, 14.76], [7.77, 8.082, 7.862], [5.498, 7.146, 10.629], [9.401, 6.879, 9.552], [9.162, 8.438, 5.614], [3.307, 0.58, 7.742], [7.994, 6.806, 8.806], [9.84, 0.126, 12.496], [0.073, 3.351, 12.228], [0.934, 4.253, 5.835], [2.543, 9.212, 13.591], [4.21, 3.451, 8.628], [7.075, 1.618, 9.43], [8.262, 9.407, 10.768], [1.088, 9.22, 8.932], [6.841, 9.844, 11.316], [0.987, 2.714, 5.214], [2.599, 4.112, 11.679], [1.383, 4.032, 7.365], [1.86, 5.415, 5.202], [4.829, 0.07, 7.49], [1.127, 3.114, 9.816], [6.288, 0.499, 10.262], [2.594, 0.757, 6.286], [7.766, 3.491, 6.282], [6.142, 5.573, 14.325], [0.278, 0.039, 5.406], [2.464, 6.873, 5.672], [5.728, 8.675, 11.092], [0.528, 1.597, 7.595], [0.193, 7.025, 10.495], [1.073, 1.298, 6.065], [4.342, 0.577, 16.564], [9.848, 7.728, 16.756], [8.358, 4.287, 18.183], [2.014, 7.799, 21.921], [0.543, 7.802, 20.528], [4.543, 4.495, 16.685], [8.514, 7.81, 20.32], [2.015, 0.797, 21.92], [8.326, 7.793, 18.164], [7.097, 9.494, 18.337], [9.616, 9.53, 18.643], [0.868, 9.55, 22.342], [9.512, 0.843, 16.822], [2.014, 4.295, 21.918], [9.931, 2.548, 20.805], [2.0, 6.17, 18.267], [7.268, 4.3, 21.905], [3.312, 6.048, 22.291], [4.677, 6.049, 20.815], [3.21, 0.641, 18.202], [3.311, 9.548, 22.296], [7.186, 2.589, 18.178], [9.732, 4.355, 16.579], [1.696, 3.941, 17.117], [8.514, 0.799, 20.323], [0.189, 2.26, 14.876], [0.546, 4.298, 20.522], [4.675, 9.549, 20.818], [3.275, 4.41, 18.201], [1.962, 8.317, 16.428], [4.486, 9.485, 18.585], [4.497, 6.086, 18.727], [3.26, 7.803, 20.335], [4.064, 2.522, 18.6], [9.692, 5.996, 18.661], [1.617, 1.001, 17.052], [4.351, 7.563, 16.692], [5.79, 7.8, 20.522], [4.678, 2.548, 20.815], [0.292, 2.499, 16.822], [9.741, 2.672, 18.669], [5.792, 0.797, 20.528], [7.214, 4.672, 16.368], [9.933, 6.049, 20.804], [3.037, 7.901, 18.246], [8.565, 6.052, 22.273], [6.122, 9.547, 22.34], [7.267, 7.8, 21.907], [8.518, 4.301, 20.32], [0.505, 5.942, 16.953], [0.867, 2.549, 22.342], [8.563, 9.552, 22.283], [3.264, 0.796, 20.334], [1.896, 9.53, 18.582], [0.417, 9.67, 17.001], [1.065, 6.183, 15.063], [7.269, 0.798, 21.911], [9.929, 9.552, 20.808], [3.312, 2.545, 22.291], [3.21, 7.891, 14.862], [8.11, 0.765, 18.201], [5.792, 4.3, 20.521], [6.123, 2.553, 22.336], [0.87, 6.046, 22.336], [7.17, 6.032, 18.502], [8.562, 2.551, 22.276], [5.764, 6.089, 17.063], [3.264, 4.295, 20.335], [5.699, 9.524, 16.712], [0.546, 0.8, 20.526], [6.124, 6.051, 22.335], [6.986, 0.52, 16.263], [6.973, 7.731, 16.505], [4.981, 8.947, 14.764], [-0.066, 4.354, 14.18], [7.916, 3.38, 14.188], [1.243, 0.679, 13.605], [6.839, 7.822, 14.103], [8.668, 5.964, 14.314], [-0.011, -0.686, 15.039], [5.656, 2.493, 16.54], [-0.303, 7.753, 14.321], [8.698, 0.876, 14.612], [4.845, 3.886, 12.821], [3.524, 1.647, 12.241], [8.359, 3.254, 12.008], [4.473, -0.224, 13.052]]}, "run_times": ["melt and quench of 2 cells with the learned potential PET-MAD, 64 runs (159 atoms): 2,047 to 5,089 s each on 4 vCPUs (AMD EPYC, Intel Xeon).", "r²SCAN relaxation, 128 runs (159 atoms): 94 to 1,174 s each on 16 vCPUs (AMD EPYC, Intel Xeon).", "HSE06 single point, 4 runs (159 atoms): 416 to 817 s each on 16 vCPUs (AMD EPYC, Intel Xeon)."]}